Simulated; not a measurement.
{"formula": "ScCo3C", "space_group": "Pm-3m", "property": "Bader charges", "method": {"name": "r²SCAN, with Bader's analysis of the density", "program": "our DFT code", "known_error": "In our tests on over 100 crystals, our DFT code's and VASP's mean charges of an element differed by 0.01 e in the median, and by about 0.3 e at most, in perchlorates, where our DFT code's match a calculation with all the electrons."}, "notes": ["A Bader charge is not an oxidation state: in a salt it's usually smaller, and in an alloy it also counts how the atoms share the space.", "Our own script averages the atoms' charges, and gives any maximum of the density on a bond between two like atoms of a non-metal or metalloid to those atoms.", "Electrons between the atoms, as in an electride, count as an atom's unless the density has a maximum there.", "The remaining notes are on the crystal's structure and ground state.", "r²SCAN puts the magnetic metals Cr, Fe and Co too low in energy beside many of their compounds, so one that has been made can seem unstable, most of all where that element is among its competing phases.", "r²SCAN can give a metal moments that are too large, or that the real one lacks, and can choose the wrong order."], "values": {"mean_charges_e": {"Sc": 1.56, "Co": -0.08, "C": -1.33}, "mean_basin_volumes_Å3": {"Sc": 9.8, "Co": 12.5, "C": 8.8}}, "structure": {"cell": {"a": 3.832}, "sites": [["Sc", "1a", 0, 0, 0], ["Co", "3c", 0, 0.5, 0.5], ["C", "1b", 0.5, 0.5, 0.5]], "relaxed_in": "r²SCAN", "starting_structure": "a calculated one from the Materials Project"}, "ground_state": {"method": "r²SCAN", "program": "our DFT code", "energy_above_hull_meV_per_atom": 84, "magnetic_order": "ferromagnetic"}, "run_times": {"this_property": ["Our DFT code, r²SCAN single point with Bader charges (5 atoms, 2,048 k-points, spin-polarised): 25 s on 4 vCPUs (AMD EPYC)."]}}